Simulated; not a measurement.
{"formula": "MnFeRuGa", "space_group": "Cm", "property": "plasma frequency and Fermi velocity", "method": {"name": "r²SCAN", "program": "The DFT code and BoltzTraP2 26.3.1", "known_error": "In our tests on 28 metals, its plasma frequencies missed the measured ones by 13% in the median and were mostly too high, most of all in the magnets Fe and FeSn, at 1.7 and 2.6 times the measured."}, "notes": ["BoltzTraP2 interpolated the bands from 300 irreducible k-points. The sums over the Fermi surface are at 300 K, without spin–orbit coupling. The plasma frequency is Drude's, unscreened. All electrons are taken to have one mean free path λ, which isn't calculated. Correlations that make electrons heavier are left out.", "These are the figures of the magnetic order that is given, and can change much with that order.", "The remaining notes are on the crystal's structure and ground state.", "r²SCAN puts the magnetic metals Cr, Fe and Co too low in energy beside many of their compounds, so one that has been made can seem unstable, most of all where that element is among its competing phases.", "r²SCAN can give a metal moments that are too large, or that the real one lacks, and can choose the wrong order."], "values": {"plasma_frequency_eV": 2.12, "rms_fermi_velocity_1e5_m_per_s": 2.4, "resistivity_times_mean_free_path_1e-16_ohm_m2": 28.1, "lowest_plasma_frequency_eV": 1.18, "highest_plasma_frequency_eV": 3.14, "resistivity_times_mean_free_path_along_best_axis_1e-16_ohm_m2": 13.3, "resistivity_times_mean_free_path_along_worst_axis_1e-16_ohm_m2": 82.9}, "structure": {"cell": {"a": 7.717, "b": 3.99, "c": 7.732, "beta": 117.65}, "sites": [["Mn", "2a", 0, 0, 0], ["Mn", "2a", 0.4949, 0, 0.4996], ["Fe", "2a", 0.1261, 0, 0.3766], ["Fe", "2a", 0.6191, 0, 0.8744], ["Ru", "2a", 0.3747, 0, 0.122], ["Ru", "2a", 0.8689, 0, 0.627], ["Ga", "2a", 0.2415, 0, 0.7477], ["Ga", "2a", 0.7541, 0, 0.2518]], "relaxed_in": "r²SCAN", "starting_structure": "a calculated one from the Open Quantum Materials Database"}, "ground_state": {"method": "r²SCAN", "program": "dft", "energy_above_hull_meV_per_atom": 85, "magnetic_order": "antiferromagnetic"}, "notes_on_the_results": {"notes": ["The plasma frequency is 3.14 eV along b, 1.48 at 9° from the normal to the ab plane and 1.18 at 9° from a, with a root mean square of 2.12. On their own k-mesh, these sums have 0.39 states per eV and atom at the Fermi level.", "The resistivity times λ is 13.3 × 10⁻¹⁶ Ω m² along b, 50.7 at 9° from the normal to the ab plane and 82.9 at 9° from a, with a harmonic mean of 28.1.", "The remaining notes are on the crystal's structure and ground state.", "The crystal's relaxation began in space group F-43m with 4 atoms in the primitive cell, and didn't keep that symmetry."]}, "run_times": {"this_property": ["r²SCAN single point with band energies, 3 runs (16 atoms, 1,024 k-points, spin-polarised): from 97 s (bands at 104 k-points) to 2.6 min (bands at 320 k-points) on 16 vCPUs (AMD EPYC), summing to 6.5 min.", "BoltzTraP2, band interpolation and Boltzmann transport, 2 runs (16 atoms, 18 bands): 4 s (104 irreducible k-points) and 5 s (300 irreducible k-points) on 4 vCPUs (AMD EPYC).", "Together these used 1.8 vCPU-hours."]}}